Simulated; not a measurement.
{"formula": "K2CuGa3Se6", "space_group": "C2/c", "property": "the gap in a hybrid made for molecules, with unscreened exchange at long range", "method": {"name": "a long-range corrected hybrid, starting from the crystal as relaxed in r²SCAN+rVV10", "program": "dft", "settings": {"hybrid": "CAM-B3LYP"}, "run_in": "CAM-B3LYP", "as_run": ["The DFT code calculated the crystal as relaxed in r²SCAN+rVV10, with no atom moved, in CAM-B3LYP, which has 19% exact exchange at short range and 65% at long range, with parameters fitted to molecules."], "in_general": "CAM-B3LYP (Yanai et al., 2004) and LC-ωPBE (Vydrov and Scuseria, 2006) lack a crystal's screening. Spin–orbit coupling and zero-point motion are left out. Allowing for those, in our tests CAM-B3LYP's gaps were 1 to 3 eV too wide in semiconductors and main-group oxides, and LC-ωPBE's 4 to 5, reaching 5 and 7 with partly filled d shells. CAM-B3LYP was within about 1 eV in alkali halides and alkaline-earth fluorides. The DFT code gives the levels and the moments. Our own scripts find the band edges, taking levels between the k-mesh's points from a like hybrid of shorter range."}, "notes": ["The DFT code calculated the crystal as relaxed in r²SCAN+rVV10, with no atom moved, in CAM-B3LYP, which has 19% exact exchange at short range and 65% at long range, with parameters fitted to molecules."], "values": {"band_gap_by_CAM-B3LYP_in_eV": 4.96}, "structure": {"cell": {"a": 10.986, "b": 11.01, "c": 20.649, "beta": 97.7}, "sites": [["K", "8f", 0.0861, 0.1924, 0.0811], ["K", "8f", 0.1706, 0.4331, 0.4187], ["Cu", "8f", 0.2505, 0.3129, 0.2501], ["Ga", "4e", 0, 0.0576, 0.25], ["Ga", "4e", 0, 0.5679, 0.25], ["Ga", "8f", 0.0336, 0.1874, 0.8817], ["Ga", "8f", 0.2173, 0.437, 0.6192], ["Se", "8f", 0.0867, 0.3003, 0.5484], ["Se", "8f", 0.1008, 0.4336, 0.1814], ["Se", "8f", 0.114, 0.0569, 0.6798], ["Se", "8f", 0.1349, 0.1922, 0.3186], ["Se", "8f", 0.1497, 0.3177, 0.82], ["Se", "8f", 0.1887, 0.0741, 0.9518]], "relaxed_in": "r²SCAN+rVV10", "starting_structure": "a measured one from the Crystallography Open Database"}, "notes_on_the_results": {"notes": ["Band gap (CAM-B3LYP): 4.96 eV, direct, at Γ. r²SCAN+rVV10's own gap is 1.66 eV, and direct."]}, "run_times": {"this_calculation": ["CAM-B3LYP single point (48 atoms, 9 k-points): 7.8 min on 32 vCPUs (AMD EPYC).", "The DFT code, double-range-separated hybrid single point with band energies (48 atoms, 9 k-points, bands at 1 k-point): 8.9 min on 32 vCPUs (AMD EPYC).", "Together these used 9.0 vCPU-hours."]}}